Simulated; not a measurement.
{"formula": "BaBi4Cu3O12", "space_group": "Im-3", "property": "altermagnetism and spin splitting", "method": {"name": "r²SCAN+U (U = 3 eV on Cu)", "program": "dft", "known_error": "Its classing of a given order agreed with a second analysis for all 137 antiferromagnets in our tests, so it is as sure as the calculated order and structure."}, "notes": ["These values belong to the calculated collinear order, which may well not be the real one, and another order would have others.", "In the calculated order, spins are opposed in all of the Cu–Cu pairs at 4.08 Å and in none at 5.76 Å. The real crystal's pattern can be another.", "The values leave out spin–orbit coupling.", "The remaining notes are on the crystal's structure and ground state.", "r²SCAN+U can choose the wrong magnetic order, or give one to a crystal that really has none."], "caution": "The crystal's structure or ground state is in some doubt; see the notes after the results.", "values": {"is_altermagnet": false, "largest_spin_moment_within_a_sphere_μB": 0.62}, "structure": {"cell": {"a": 8.152}, "sites": [["Ba", "2a", 0, 0, 0], ["Bi", "8c", 0.25, 0.25, 0.25], ["Cu", "6b", 0, 0.5, 0.5], ["O", "24g", 0, 0.1621, 0.32]], "relaxed_in": "r²SCAN+U (U = 3 eV on Cu)", "starting_structure": "a calculated one from the Alexandria database"}, "ground_state": {"method": "r²SCAN+U", "program": "dft", "energy_above_hull_meV_per_atom": 68, "magnetic_order": "antiferromagnetic"}, "notes_on_the_results": {"notes": ["It isn't an altermagnet, since a translation takes one spin's atoms to the other's, which makes the two spins' bands the same at every k-point. None of the orders that were searched is one.", "The remaining notes are on the crystal's structure and ground state.", "The crystal comes out as a metal with its U, which suits insulators: a U favours moments, and an order of charges or orbitals that would open a gap can be missed."]}}